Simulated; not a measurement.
{"step": "Mo(CH2CHCH2)Cp(CO)2* → Mo(CH2CHCH2)Cp(CO)* + CO*", "abbreviations": {"Cp": "cyclopentadienyl, C5H5"}, "face": "Mo(321)", "about": "Part of a network of reactions for the thermal atomic layer deposition of Mo on itself. The slab was cut from the crystal at rev-vdW-DF2's lattice (a = 3.149 Å), and is 8.2 Å thick, with its lowest 45% of atoms held. It has narrow (110) terraces, between close-packed steps. In rev-vdW-DF2's tests of this slab with Cl, CO and an adatom, a finer k-mesh than the energies' moved an energy of adsorption by up to 0.02 eV (0.9%), a wider cell (where the site was the same) by 0.010 eV (0.5%), and more held layers by 0.007 eV (0.4%), where the percentages are of those energies' mean size.", "method": "Plane-wave PAW DFT in our DFT code. rev-vdW-DF2 made the structures and vibrations, from starts that learned potentials proposed, and r²SCAN+rVV10, optB88-vdW and RPBE are single points on those structures. optB88-vdW is close kin to rev-vdW-DF2, so their agreement shows little, and RPBE has no dispersion, so it binds large fragments too weakly. A star marks what is adsorbed. Each fragment is alone in its cell on a clean face, where a film that grows is crowded and rough. Energies are electronic, with no zero-point energy unless they say so. The slab is Mo99, with its lowest 45 atoms held, in a cell of 1.67 nm² by 27.5 Å, with a dipole correction. Its k-mesh is 2×2 shifted for structures and 2×2 shifted for energies, which are extrapolated from a Gaussian smearing of 0.2 eV. Each energy had a search for lower electronic states. rev-vdW-DF2's also tested for a magnet, and the other methods have spin only where it found one. Wavenumbers are with the slab held still, so by the reduced mass the stretch of a bond to one of its atoms is too low, by up to about half where that atom is much the lighter. Reactants and products are each at their lowest found, and apart, from runs that aren't among those timed here. For a metal complex that any cycle doses, a whole silane, H2, O2, O3 and N2O, that is only among the forms in which it lands from the gas. Free molecules and solids were relaxed in rev-vdW-DF2 too, in cells and meshes of their own, and each method has one cutoff for them and the slab. Atoms count as bonded within 1.22 times the sum of their covalent radii plus 0.1 Å, and hollows of different stacking aren't told apart.", "search": "The learned potential PET-MAD began 18 scans and 40 guesses with the bonds half made, and refined the lowest, which it also tried at 24 other places. Another learned potential climbed from 32 copies of the lowest tops. A second search began from a low pose of Mo(CH2CHCH2)Cp(CO)2* that DFT had relaxed. DFT tried 4 of the lowest paths, and a lower one may exist. Moves between sites and conformers are taken to be faster than the step. One calculator jumped between all these structures, which is the likely cause of any warning on its trajectory's energy.", "known_errors": ["Against 15 barriers of small molecules on Ru, Rh, Ir and NiAl, derived from measurements (three are those of functionals that match molecular beams, one of them RPBE), the mean absolute error was 0.41 eV (46% of the mean size) in rev-vdW-DF2, 0.50 (55%) in r²SCAN+rVV10, 0.35 (39%) in optB88-vdW and 0.16 (18%) in RPBE. On average rev-vdW-DF2 put the 7 from the gas 0.56 eV (77%) too low, the 5 splittings on the surface 0.29 eV (31%) too low and the 3 recombinations 0.28 eV (22%) too high. In rev-vdW-DF2, 29 differences between them of over 0.2 eV (0.87 on average) were 58% off, and 86% had the right sign. So rev-vdW-DF2 missed our pass mark (0.2 eV and 25%, with differences under 50% off and 85% right in sign). RPBE met it. Trends between faces are barely tested. No measured case had a halogen, a precursor or a large ligand, or was on Mo or a silicide.", "In all 26 whole reactions that were checked against tabulated enthalpies (of metal halides, carbonyls and RuO₄), all four methods put the way from the gaseous precursor to the film too far uphill, by a mean 1.6 to 1.9 eV a molecule (47% to 57% of the mean size). Their spread doesn't show this error, and how it's shared among the steps is unknown.", "A random 162 steps were searched again on PET-MAD alone, about three times as hard and from another seed. In rev-vdW-DF2 its top was over 0.1 eV lower (about 14% of a typical barrier) in 24, and that much higher in 11. Only 10 of the lower ones were converged saddles that lead to the products, and those were at most 0.5 eV lower.", "As a test of the program alone, VASP made r²SCAN+rVV10 single points on the same structures for 1099 steps of smaller fragments without spin. Its barriers differed from our DFT code's by a mean 0.004 eV (0.6% of their mean size), and by at most 0.03."], "outcome": "The top is a saddle that was converged on DFT's forces, with a negative curvature along its mode. DFT relaxations from its two sides gave the structures before and after it. Those could stop at 0.05 eV/Å, so either may be a shelf and no true minimum.", "top_above_the_reactants_eV": {"rev-vdW-DF2": 0.5, "r²SCAN+rVV10": 0.5, "optB88-vdW": 0.46, "RPBE": 0.37, "range": "0.13 eV, 28% of their mean size (0.04 eV without RPBE)"}, "top_above_the_free_molecule_eV": {"rev-vdW-DF2": -5.19, "r²SCAN+rVV10": -5.85, "optB88-vdW": -4.72, "RPBE": -1.98, "range": "3.87 eV, 87% of their mean size (1.13 eV without RPBE)", "signs": "agree"}, "reaction_energy_eV": {"rev-vdW-DF2": -0.7, "r²SCAN+rVV10": -0.9, "optB88-vdW": -0.75, "RPBE": -1.03, "range": "0.33 eV, 39% of their mean size (0.20 eV without RPBE)", "signs": "agree"}, "rates": {"about": "By transition-state theory, at kT/h over the highest in free energy of the top and the two sides, with no tunnelling, diffusion or count of equivalent paths. Where two fragments meet, a constant is per site, and is to be multiplied by both coverages. The adsorbate's atoms vibrate harmonically on a rigid slab, with imaginary modes and those under 50 cm⁻¹ raised to that, which understates the entropy of what is loosely bound.", "°C": [200, 300, 400], "forward": {"rev-vdW-DF2_zero_point_change_to_the_top_eV": -0.02, "rev-vdW-DF2_prefactor_over_the_top_at_300_°C_per_s": "2.4e+13", "log10_rate_constant_per_s": {"rev-vdW-DF2": [8.3, 9.2, 9.9], "r²SCAN+rVV10": [8.2, 9.1, 9.8], "optB88-vdW": [8.7, 9.5, 10.2], "RPBE": [9.6, 10.3, 10.8], "range": [1.4, 1.2, 1.0], "range_without_RPBE": [0.5, 0.4, 0.4]}}, "backward": {"rev-vdW-DF2_zero_point_change_to_the_top_eV": 0.04, "rev-vdW-DF2_prefactor_over_the_top_at_300_°C_per_s": "2.3e+12", "log10_rate_constant_per_s": {"rev-vdW-DF2": [-0.7, 1.5, 3.1], "r²SCAN+rVV10": [-3.0, -0.3, 1.5], "optB88-vdW": [-0.9, 1.4, 2.9], "RPBE": [-3.0, -0.4, 1.5], "range": [2.3, 1.9, 1.6], "range_without_RPBE": [2.3, 1.8, 1.6]}}, "from_the_gas": {"about": "Of an ideal gas that is trapped at every collision, and then either leaves or takes this step, on 15 sites a nm².", "collisions_per_site_and_s_at_10_Pa": [5000.0, 4600.0, 4200.0], "log10_chance_per_collision": {"rev-vdW-DF2": [0.0, 0.0, 0.0], "r²SCAN+rVV10": [0.0, 0.0, 0.0], "optB88-vdW": [0.0, 0.0, 0.0], "RPBE": [0.0, 0.0, 0.0], "range": [0.0, 0.0, 0.0], "range_without_RPBE": [0.0, 0.0, 0.0]}}}, "in_rev-vdW-DF2": {"apart": {"Mo(CH2CHCH2)Cp(CO)2*": "Mo to 6 Mo; C to 3 Mo (×3); H to 1 Mo (×3); C to 1 Mo (×6); C to 2 Mo; O to 1 Mo (×2)", "Mo(CH2CHCH2)Cp(CO)*": "Mo to 6 Mo; C to 1 Mo (×5); C to 2 Mo (×2); C to 3 Mo; C to 4 Mo; O to 3 Mo", "CO*": "C to 4 Mo; O to 1 Mo"}, "along_the_path": {"before": {"eV_against_the_top_on_the_structures_mesh": -0.49, "parting_Mo1–C20_Å": 2.19, "bonded": "Mo to 6 Mo; C to 3 Mo (×3); H to 1 Mo (×3); C to 1 Mo (×6); C to 2 Mo; O to 1 Mo (×2)"}, "top": {"eV_against_the_top_on_the_structures_mesh": 0.0, "parting_Mo1–C20_Å": 3.07, "bonded": "Mo to 6 Mo; C to 3 Mo; H to 1 Mo (×3); C to 1 Mo (×6); C to 2 Mo (×2); C to 4 Mo; O to 1 Mo (×2)"}, "after": {"eV_against_the_top_on_the_structures_mesh": -0.21, "parting_Mo1–C20_Å": 3.56, "bonded": "Mo to 6 Mo; C to 3 Mo; H to 1 Mo (×3); C to 1 Mo (×6); C to 2 Mo (×2); C to 4 Mo; O to 1 Mo (×2)"}}, "at_the_top": {"bonds_to_the_slab_Å": {"Mo1–Mo(s)": [2.51, 2.68, 2.85, 3.02, 3.04, 3.09], "C2–Mo(s)": [2.23, 2.26, 2.4], "H3–Mo(s)": [2.07], "H4–Mo(s)": [1.96], "C5–Mo(s)": [2.51], "C7–Mo(s)": [2.46], "H9–Mo(s)": [2.06], "C10–Mo(s)": [2.41], "C12–Mo(s)": [2.4], "C14–Mo(s)": [2.32], "C16–Mo(s)": [2.26], "C18–Mo(s)": [2.3, 2.57], "C20–Mo(s)": [2.0, 2.26, 2.6, 2.61], "O21–Mo(s)": [2.39], "C22–Mo(s)": [2.16, 2.38], "O23–Mo(s)": [2.18]}, "own_bonds_Å": {"C2–H3": 1.15, "C2–H4": 1.19, "Mo1–C5": 2.38, "C2–C5": 1.48, "Mo1–C7": 2.19, "C5–C7": 1.46, "C7–H9": 1.16, "C10–C12": 1.42, "C12–C14": 1.42, "C14–C16": 1.45, "C10–C18": 1.44, "C16–C18": 1.46, "C20–O21": 1.25, "Mo1–C22": 2.08, "C22–O23": 1.27}, "bader_charge_e": -2.99, "bader_charges_e": {"Mo1": 0.68, "C2": -0.52, "C5": -0.18, "C7": -0.37, "C10": -0.16, "C12": -0.11, "C14": -0.15, "C16": -0.2, "C18": -0.24, "C20": 0.13, "O21": -1.13, "C22": 0.11, "O23": -1.13}, "work_function_eV": {"clean": 4.46, "with_it": 4.03}, "d_band_centre_of_the_bonded_atoms_when_clean_eV": -0.19, "largest_move_of_a_slab_atom_Å": 0.45, "wavenumbers_cm-1": "139i 67 88 106 123 127 130 142 179 197 213 250 265 282 296 311 322 328 365 370 382 392 414 441 481 556 563 566 635 683 750 761 777 782 798 859 873 878 929 941 962 1007 1028 1051 1064 1072 1086 1140 1151 1207 1271 1290 1305 1327 1349 1366 1376 1388 1457 1903 2188 2480 2920 2978 2990 3022 3086 3123 3137", "structure_Å": "Mo1 0.00 0.00 0.84; C2 -3.20 -1.12 0.61; H3 -4.22 -1.13 1.13; H4 -2.98 -2.28 0.50; C5 -2.17 -0.63 1.56; H6 -2.53 0.04 2.35; C7 -1.10 -1.56 1.90; H8 -0.72 -1.47 2.93; H9 -1.41 -2.67 1.75; C10 3.92 -2.41 2.05; H11 4.97 -2.70 1.93; C12 2.84 -3.30 2.27; H13 2.91 -4.39 2.27; C14 1.67 -2.54 2.54; H15 0.74 -2.98 2.88; C16 2.01 -1.14 2.47; H17 1.43 -0.30 2.88; C18 3.43 -1.06 2.15; H19 4.05 -0.16 2.32; C20 2.66 1.45 0.32; O21 2.83 2.18 1.31; C22 -0.81 1.87 1.23; O23 -1.48 2.62 2.01; Mo(s) 2.06 0.50 -1.34; Mo(s) -0.28 -0.91 -1.48; Mo(s) -0.01 2.16 -0.76; Mo(s) -2.37 0.60 -0.61; Mo(s) -0.19 -3.00 0.13; Mo(s) 2.26 -1.94 0.37; Mo(s) -2.69 -2.26 -1.44; Mo(s) -4.87 -0.55 -0.75; Mo(s) 4.60 -0.26 0.01; Mo(s) 4.47 1.85 -1.52; Mo(s) 2.42 3.47 -0.65; Mo(s) -2.00 3.63 0.14"}}, "notes": ["Whatever has over nine atoms other than H is in a wider cell than the rest. Each energy is taken against its own cell's clean slab."], "doubts": ["Some of these results are doubtful; see the notes after them."], "notes_on_the_results": {"doubts": ["Mo(CH2CHCH2)Cp(CO)2* has a ring that lies on the slab, and holds its Mo by only one carbon, so it's well on the way to splitting.", "Mo(CH2CHCH2)Cp(CO)* has a ring that lies on the slab, and holds its Mo by only one carbon, so it's well on the way to splitting."]}, "run_times": ["a search for a fragment's poses with the learned potential PET-MAD (122 atoms): 4,320 s on 16 vCPUs (Intel Xeon).", "a search for a step's saddles with the learned potential PET-MAD, 2 runs (122 atoms): 1,012 to 2,733 s each on 16 vCPUs (AMD EPYC, Intel Xeon).", "rev-vdW-DF2 search for a saddle and its ends in our DFT code, with the learned potential PET-MAD choosing the steps, 3 runs (122 atoms): 2,459 to 2,955 s each on 16 vCPUs (AMD EPYC, Intel Xeon).", "rev-vdW-DF2 relaxation of a slab in our DFT code (99 atoms): 82 s on 16 vCPUs (AMD EPYC).", "rev-vdW-DF2 single point on a slab in our DFT code, with a search for lower electronic states, 3 runs (99 to 122 atoms): 55 to 1,616 s each on 16 vCPUs (AMD EPYC, Intel Xeon).", "r²SCAN+rVV10 single point on a slab in our DFT code, with a search for lower electronic states, 2 runs (99 to 122 atoms): 239 to 499 s each on 16 vCPUs (AMD EPYC).", "optB88-vdW single point on a slab in our DFT code, with a search for lower electronic states, 2 runs (99 to 122 atoms): 105 to 110 s each on 16 vCPUs (AMD EPYC).", "RPBE single point on a slab in our DFT code, with a search for lower electronic states, 2 runs (99 to 122 atoms): 40 to 111 s each on 16 vCPUs (AMD EPYC, Intel Xeon).", "searches for saddles and their ends with a learned potential, and not DFT (122 atoms): 45 s on one shared H100.", "rev-vdW-DF2 force constants of an adsorbate by finite differences in our DFT code, 4 runs (122 atoms): 1,313 to 3,774 s each on 16 vCPUs (AMD EPYC, Intel Xeon)."]}